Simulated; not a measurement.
{"formula": "Ba2Mg3F10", "space_group": "C2/m", "property": "Seebeck coefficient against doping and temperature", "of": {"carriers": "electrons"}, "method": {"name": "Boltzmann equation at a constant relaxation time, on HSE06's bands with spin–orbit coupling, as our own script fitted them to its levels and r²SCAN's", "program": "The DFT code and BoltzTraP2 26.3.1", "known_error": "In our only tests with gaps over 1 eV in r²SCAN, on three oxides and TiCoSb, whose gaps reach 2.2 eV, it fell short of all 14 measured coefficients, typically by a third. Our checks add no k-points between the lines that a note describes, so a value can occasionally be off by several times what they show, above all where many bands cross near an edge, as in a supercell."}, "notes": ["Each mass is that of one parabolic band with as many electrons and the same conductivity or Seebeck coefficient.", "The values without an axis are for grains of all orientations side by side. In so low a symmetry the axes are the conductivity's principal ones, which are found anew at each doping and temperature.", "While one sign of carrier conducts, the coefficient depends on how the relaxation time changes with energy, and not on its length. The second set of values has scattering in proportion to the density of states, which in doped crystals missed measurements by more, nearly always falling short, and sometimes had the wrong sign.", "The highest power factor is sought among the dopings of 10¹⁷ to 10²¹ per cm³ that give the coefficient the carriers' own sign, and leave the Fermi level within 0.5 eV of the gap.", "Doping only moves the Fermi level in the static crystal's bands, which is crude at 10²¹ per cm³. Phonon drag and polarons are left out, and whether the crystal can be so doped or so heated isn't calculated.", "The remaining notes are on the crystal's structure and ground state.", "The gap of a halide in r²SCAN is typically 25 to 35% too narrow, by our tests."], "caution": "Some of these results are doubtful; see the notes after them.", "values": {"net_doping_per_cm3": [1e+18, 1e+19, 1e+20, 1e+21], "seebeck_coefficient_microvolt_per_K": {"300 K": [-404, -214, -68, null], "600 K": [-495, -299, -125, null], "900 K": [-549, -352, -168, null]}, "seebeck_coefficient_with_scattering_by_density_of_states_microvolt_per_K": {"300 K": [-359, -172, -43, null], "600 K": [-447, -253, -86, null], "900 K": [-498, -302, -122, null]}, "seebeck_coefficient_by_axis_microvolt_per_K": {"best conducting": {"300 K": [-405, -215, -69, null], "600 K": [-497, -301, -127, null], "900 K": [-552, -355, -171, null]}, "second": {"300 K": [-404, -214, -67, null], "600 K": [-494, -299, -124, null], "900 K": [-548, -351, -168, null]}, "third": {"300 K": [-404, -213, -68, null], "600 K": [-494, -298, -123, null], "900 K": [-545, -348, -163, null]}}, "conductivity_over_relaxation_time_1e18_per_ohm_m_s": {"300 K": [0.055, 0.55, 5.3, null], "600 K": [0.054, 0.53, 5.2, null], "900 K": [0.052, 0.52, 5.0, null]}, "conductivity_over_relaxation_time_by_axis_1e18_per_ohm_m_s": {"best conducting": {"300 K": [0.06, 0.6, 5.9, null], "600 K": [0.059, 0.59, 5.7, null], "900 K": [0.058, 0.57, 5.6, null]}, "second": {"300 K": [0.055, 0.54, 5.2, null], "600 K": [0.053, 0.53, 5.1, null], "900 K": [0.051, 0.51, 4.9, null]}, "third": {"300 K": [0.051, 0.5, 4.8, null], "600 K": [0.049, 0.49, 4.7, null], "900 K": [0.047, 0.47, 4.5, null]}}, "fermi_level_above_the_conduction_band_bottom_eV": {"300 K": [-0.06, 0.01, 0.15, null], "600 K": [-0.17, -0.04, 0.13, null], "900 K": [-0.3, -0.12, 0.11, null]}, "conductivity_mass_in_electron_masses": {"300 K": [0.51, 0.51, 0.53, null], "600 K": [0.53, 0.53, 0.55, null], "900 K": [0.54, 0.54, 0.56, null]}, "seebeck_mass_in_electron_masses": {"300 K": [0.5, 0.5, 0.5, null], "600 K": [0.51, 0.51, 0.51, null], "900 K": [0.51, 0.51, 0.52, null]}, "highest_power_factor_over_relaxation_time_1e10_W_per_m_K2_s": {"300 K": 3.0, "600 K": 8.1, "900 K": 15}, "doping_at_that_power_factor_per_cm3": {"300 K": 3e+19, "600 K": 9e+19, "900 K": 2e+20}, "seebeck_coefficient_at_that_power_factor_microvolt_per_K": {"300 K": -126, "600 K": -135, "900 K": -134}, "gap_of_these_bands_eV": 9.47}, "structure": {"cell": {"a": 18.487, "b": 5.931, "c": 7.783, "beta": 112}, "sites": [["Ba", "4i", 0.1143, 0, 0.7203], ["Ba", "4i", 0.2172, 0, 0.3154], ["Mg", "4g", 0, 0.2465, 0], ["Mg", "4i", 0.3227, 0, 0.984], ["Mg", "4i", 0.4262, 0, 0.5456], ["F", "4e", 0.25, 0.25, 0], ["F", "4h", 0, 0.2805, 0.5], ["F", "4i", 0.0168, 0, 0.1801], ["F", "4i", 0.2634, 0, 0.7195], ["F", "4i", 0.3664, 0, 0.2566], ["F", "4i", 0.4781, 0, 0.8179], ["F", "8j", 0.1107, 0.2473, 0.0263], ["F", "8j", 0.148, 0.262, 0.4736]], "relaxed_in": "r²SCAN", "starting_structure": "a calculated one from the Materials Project"}, "ground_state": {"method": "r²SCAN", "program": "dft", "energy_above_hull_meV_per_atom": 0, "magnetic_order": "none"}, "notes_on_the_results": {"notes": ["The bands are r²SCAN's, corrected by a fit to HSE06's own levels at 34 k-points. Near the edges the fit misses a point that is left out of it by about 2 meV, on average.", "The bands have a gap of 9.47 eV, against a gap of 8.20 eV in r²SCAN with spin–orbit coupling.", "Within 0.3 eV of their bottom, the conduction bands have minima at Γ (one valley).", "The sums count the calculated bands' states within 1.2 eV of the band edges, with BoltzTraP2's limit on the Fermi function's argument (fd._FD_XMAX) set to 60. For the second set, our script finds the mean squared velocity at each energy in bins of 0.005 meV, on up to eight randomly shifted k-meshes.", "BoltzTraP2 interpolated the bands from 405 k-points that symmetry leaves distinct, and misses further points near the edges by about 1 meV. The crystal's lattice planes lie up to 8.6 Å apart, so each k-point near a band edge was put on a line of 16 across the zone, at right angles to those planes. As a check, the sums were repeated with lines of half as many, and with a Fourier series that is smoother from one line to the next, each time with other random shifts. That changes the given tables of Seebeck coefficients and conductivities by 1% or less, with a coefficient's size taken as at least 86 μV/K and at most 500.", "A null Seebeck coefficient at one doping is where the Fermi level would lie over 0.5 eV beyond the gap, which wasn't calculated."]}, "run_times": {"this_property": ["r²SCAN+SOC single point with band energies, 5 runs (30 atoms, 24 k-points): from 20 s (bands at 4 k-points) to 67 s (bands at 36 k-points) on 16 vCPUs (AMD EPYC), summing to 4.1 min.", "Gaussian-process model of a hybrid's correction to the bands, 3 runs: 2 s each on 4 vCPUs (AMD EPYC), summing to 6 s.", "HSE06+SOC single point with band energies, 4 runs (30 atoms, 9 k-points, light settings): from 85 s to 98 s (both of those: bands at 6 k-points) on 32 vCPUs, summing to 6.2 min.", "r²SCAN+SOC single point with band energies, 5 runs (30 atoms, 24 k-points, bands at 60 k-points): 69 s to 3.6 min each on 16 vCPUs (Intel Xeon), summing to 9.6 min.", "BoltzTraP2, band interpolation and Boltzmann transport, 3 runs (30 atoms, 34 bands): from 67 s to 73 s (both of those: 405 irreducible k-points) on 4 vCPUs (AMD EPYC), summing to 3.5 min.", "BoltzTraP2, band interpolation and search for valleys (30 atoms, 34 bands, 111 irreducible k-points): 4 s on 4 vCPUs (AMD EPYC).", "Together these used 7.2 vCPU-hours."]}}